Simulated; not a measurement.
{"formula": "Sr2UF8", "space_group": "C2/m", "property": "band gap", "method": {"name": "HSE06, without phonons or spin–orbit coupling", "program": "dft", "known_error": "We have no test on such magnets, and in our tests on four magnetic dioxides of actinides HSE06 missed the measured gap by 0.3 eV on average."}, "notes": ["Whether the gap is direct is judged in the zone of the magnetic cell, which is twice as large as the crystal's primitive cell and folds its bands.", "Spin–orbit coupling, which is left out, splits a partly filled f shell, and may change this gap markedly.", "The remaining notes are on the crystal's structure and ground state.", "The ground state's moments on uranium are the spins alone, without the orbital moments that spin–orbit coupling brings. The real moments on uranium, and their order, may be quite different, or they may vanish.", "r²SCAN+U can choose the wrong magnetic order, or give one to a crystal that really has none."], "caution": "The crystal's structure or ground state is in some doubt; see the notes after the results.", "values": {"band_gap_eV": 3.74, "gap_type": "direct", "least_direct_gap_eV": 3.74, "band_gap_with_spin_orbit_eV": null, "sizes_of_the_largest_moments_within_atomic_spheres_μB": {"U": 1.67}}, "structure": {"cell": {"a": 14.163, "b": 4.078, "c": 5.621, "beta": 110.66}, "sites": [["Sr", "4i", 0.3185, 0, 0.3179], ["U", "2a", 0, 0, 0], ["F", "4i", 0.092, 0, 0.4059], ["F", "4i", 0.1486, 0, 0.9373], ["F", "4i", 0.2907, 0, 0.7159], ["F", "4i", 0.4778, 0, 0.1967]], "relaxed_in": "r²SCAN+U (U = 1 eV on uranium)", "starting_structure": "a calculated one from the Alexandria database"}, "ground_state": {"method": "r²SCAN+U", "program": "dft", "energy_above_hull_meV_per_atom": 16, "band_gap_eV": 2.19, "band_gap_with_spin_orbit_eV": 2.05, "magnetic_order": "antiferromagnetic", "kind_of_order_is_decided_in_this_method": false}, "notes_on_the_results": {"notes": ["HSE06 with spin–orbit coupling isn't set up here for magnets. The change that the coupling makes in r²SCAN+U would leave a gap of 3.60 eV, but what it does to this partly filled shell there needn't hold in HSE06.", "The remaining notes are on the crystal's structure and ground state.", "The magnetic order is undecided, since the lowest states are too close to rank with confidence.", "The gap depends on the order: in r²SCAN+U and on the same k-points, another state, with a net moment of 2.0 μB per formula unit, has a gap that is 0.13 eV narrower."]}, "run_times": {"this_property": ["HSE06 single point with band energies, 2 runs (22 atoms, 36 k-points, bands at 6 k-points, spin-polarised): 6.7 to 8.8 min each on 16 vCPUs.", "PBEsol+U single point, 2 runs (22 atoms, 12 k-points, spin-polarised): 15 to 28 s each on 4 vCPUs (Intel Xeon).", "PBEsol+U search for the lowest filling of the orbitals (22 atoms, 12 k-points, spin-polarised, light settings): 80 s on 4 vCPUs (Intel Xeon).", "Together these used 4.3 vCPU-hours."]}}